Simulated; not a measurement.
{"formula": "Y2Pt4AuGa3", "space_group": "P-4m2", "property": "Bader charges", "method": {"name": "r²SCAN, with Bader's analysis of the density", "program": "our DFT code", "known_error": "In our tests on over 100 crystals, our DFT code's and VASP's mean charges of an element differed by 0.01 e in the median, and by about 0.3 e at most, in perchlorates, where our DFT code's match a calculation with all the electrons."}, "notes": ["Sites are numbered by element in the order of the structure's list, and are given only where an element's atoms differ by 0.05 e or more.", "A Bader charge is not an oxidation state: in a salt it's usually smaller, and in an alloy it also counts how the atoms share the space.", "Our own script averages the atoms' charges, and gives any maximum of the density on a bond between two like atoms of a non-metal or metalloid to those atoms.", "Electrons between the atoms, as in an electride, count as an atom's unless the density has a maximum there.", "The values leave out spin–orbit coupling."], "structure": {"cell": {"a": 4.013, "c": 11.571}, "sites": [["Y", "2g", 0, 0.5, 0.2557], ["Pt", "1a", 0, 0, 0], ["Pt", "1b", 0.5, 0.5, 0], ["Pt", "2g", 0, 0.5, 0.6618], ["Au", "1c", 0.5, 0.5, 0.5], ["Ga", "1d", 0, 0, 0.5], ["Ga", "2g", 0, 0.5, 0.8711]], "relaxed_in": "r²SCAN", "starting_structure": "a calculated one from the Alexandria database"}, "values": {"mean_charges_e": {"Y": 1.87, "Pt": -1.15, "Au": -0.59, "Ga": 0.49}, "charges_of_unlike_sites_e": {"Pt1": -0.9, "Pt2": -0.9, "Pt3": -1.4}, "mean_basin_volumes_Å3": {"Y": 15.3, "Pt": 23.2, "Au": 21.5, "Ga": 13.8}}, "ground_state": {"method": "r²SCAN", "program": "our DFT code", "energy_above_hull_meV_per_atom": 63, "magnetic_order": "none"}, "run_times": {"this_property": ["Our DFT code, r²SCAN single point with Bader charges (10 atoms, 432 k-points): 57 s on 4 vCPUs (Intel Xeon)."]}}